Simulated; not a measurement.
{"formula": "La3AlSn2", "space_group": "Pnma", "property": "altermagnetism and spin splitting", "method": {"name": "r²SCAN", "program": "The DFT code and BoltzTraP2 26.3.1", "known_error": "Its classing of a given order agreed with a second analysis for all 137 antiferromagnets in our tests, and r²SCAN overstated the largest splitting by 40% in the one metal that we set against photoemission (Yang et al., arXiv:2405.12575)."}, "notes": ["In the calculated order, spins are parallel out to 4.23 Å, and opposed in all of the La1–La2 pairs at 4.45 Å and in none at 4.55 Å. An element's sites are numbered as they come in the structure. The real crystal's pattern can be another.", "The remaining notes are on the crystal's structure and ground state.", "r²SCAN can give a metal moments that are too large, or that the real one lacks, and can choose the wrong order."], "structure": {"cell": {"a": 12.95, "b": 4.567, "c": 12.714}, "sites": [["La", "4c", 0.0553, 0.25, 0.1177], ["La", "4c", 0.206, 0.25, 0.7944], ["La", "4c", 0.3805, 0.25, 0.06], ["Al", "4c", 0.1345, 0.25, 0.3654], ["Sn", "4c", 0.3052, 0.25, 0.4958], ["Sn", "4c", 0.4753, 0.25, 0.8129]], "relaxed_in": "r²SCAN", "starting_structure": "a calculated one from the Alexandria database"}, "values": {"is_altermagnet": true, "largest_spin_moment_within_a_sphere_μB": 0.17, "wave_type": "d", "mean_splitting_in_the_top_1_eV_of_filled_states_eV": 0.017, "mean_splitting_in_the_bottom_1_eV_of_empty_states_eV": 0.022, "largest_splitting_in_those_filled_states_eV": 0.135, "largest_spin_polarisation_of_a_current_percent": 22, "is_clearly_below_other_sorts_of_order": false, "best_other_order_less_best_altermagnet_meV_per_magnetic_atom": 1.8}, "ground_state": {"method": "r²SCAN", "program": "dft", "energy_above_hull_meV_per_atom": 58, "magnetic_order": "antiferromagnetic"}, "notes_on_the_results": {"notes": ["It is an altermagnet, of d-wave type. No translation or inversion takes one spin's atoms to the other's, but a twofold screw rotation does. So the two spins' bands are split, with a sign that changes across two surfaces through Γ. Of the orders that were searched, the best that isn't an altermagnet lies within 4 meV per magnetic atom of it, which is too close to rank. That compares the best order of each sort on the structure and k-points of the search's rougher runs, and so leaves out what each gains by relaxing. An order that alternates from cell to cell is no altermagnet. For each of the 7 distinct ways to double the cell, the one that is most like this order was also run, with no atom moved from this order's own relaxed structure. The lowest of those, which alternates across the (101) planes, lies within 4 meV per magnetic atom of it, which is too close to rank. The energy that is given for the best other order counts the lowest of the doubled cells too.", "The splittings leave out spin–orbit coupling, and are between each band and the same band of the other spin at its k-point. A mean splitting is over a mesh of 251 k-points that is skewed to keep off the planes where symmetry allows no splitting. The largest splitting found in the top 1 eV of the filled states is 0.13 eV, between −0.22 and −0.08 eV from the Fermi level, at a point near k = (0.22, 0.15, 0.2). Bands are paired in order of energy, which understates a splitting where they cross. By BoltzTraP2, at 300 K and with one relaxation time for both spins, a current is polarised by up to 22%, one way roughly along [2 0 3] and the other way roughly along [2 0 −3]. Here k is in the reciprocal axes of the conventional cell."]}, "run_times": {"this_property": ["r²SCAN single point with band energies (24 atoms, 126 k-points, bands at 125 k-points, spin-polarised): 6.4 min on 16 vCPUs (Intel Xeon).", "BoltzTraP2, band interpolation and Boltzmann transport for one spin (24 atoms, 16 bands, 90 irreducible k-points): 3 s on 16 vCPUs (AMD EPYC).", "r²SCAN single point, 12 runs (spin-polarised): from 98 s (24 atoms, 48 k-points) to 4.7 min (48 atoms, 24 k-points) on 16 vCPUs (Intel Xeon), summing to 41 min.", "Together these used 13 vCPU-hours."]}}